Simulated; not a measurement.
{"step": "Mo((CH3)3CNH)(NH3)* → Mo(NH3)* + (CH3)3CNH*", "face": "β-Mo₂N(001)", "about": "Part of a network of reactions for the thermal atomic layer deposition of Mo2N on itself. The slab was cut from the crystal at rev-vdW-DF2's lattice (a = 4.244, c = 7.987 Å), and is 10.3 Å thick, with its lowest 67% of atoms held and Mo and N outermost. In rev-vdW-DF2 it had the lowest surface energy of 12 endings with the film's own formula, of 8 low-index faces that aren't polar, each in its smallest cell. In rev-vdW-DF2's tests of this slab with Cl, CO and an adatom, a finer k-mesh than the energies' moved an energy of adsorption by up to 0.03 eV (1.3%), a wider cell (where the site was the same) by 0.01 eV (0.4%), and more held layers by 0.01 eV (0.6%), where the percentages are of those energies' mean size. In rev-vdW-DF2 3.5% of the bulk crystal's phonon modes are imaginary, down to 125i cm⁻¹, so it may distort, though this slab didn't. By that functional's static energies this ending would take up more N wherever the film is stable, so a lone fragment here binds to a face that would probably be partly covered. Vibrations are taken on a rigid slab, so by the reduced mass the stretch of a bond to one of its N, other than H's, can be a quarter or more too low. The film is taken to be this form of the crystal, though it may grow in another, or be amorphous.", "method": "Plane-wave PAW DFT in our DFT code. rev-vdW-DF2 made the structures and vibrations, from starts that learned potentials proposed, and r²SCAN+rVV10, optB88-vdW and RPBE are single points on those structures. optB88-vdW is close kin to rev-vdW-DF2, so their agreement shows little, and RPBE has no dispersion, so it binds large fragments too weakly. A star marks what is adsorbed. Each fragment is alone in its cell on a clean face, where a film that grows is crowded and rough. Energies are electronic, with no zero-point energy unless they say so. The slab is Mo72N36, with its lowest 72 atoms held, in a cell of 1.08 nm² by 30 Å, with a dipole correction. Its k-mesh is 2×2 shifted for structures and 3×3 shifted for energies, which are extrapolated from a Gaussian smearing of 0.2 eV. Each energy had a search for lower electronic states. rev-vdW-DF2's also tested for a magnet, and the other methods have spin only where it found one. Wavenumbers are with the slab held still, so by the reduced mass the stretch of a bond to one of its atoms is too low, by up to about half where that atom is much the lighter. Reactants and products are each at their lowest found, and apart, from runs that aren't among those timed here. Atoms count as bonded within 1.22 times the sum of their covalent radii plus 0.1 Å, and hollows of different stacking aren't told apart.", "search": "The learned potential PET-MAD began 18 scans and 40 guesses with the bonds half made, and refined the lowest, which it also tried at 24 other places. Another learned potential climbed from 32 copies of the lowest tops. DFT tried 1 of the lowest paths, and a lower one may exist. Moves between sites and conformers are taken to be faster than the step. One calculator jumped between all these structures, which is the likely cause of any warning on its trajectory's energy.", "known_errors": ["Against 15 barriers of small molecules on Ru, Rh, Ir and NiAl, derived from measurements (three are those of functionals that match molecular beams, one of them RPBE), the mean absolute error was 0.41 eV (46% of the mean size) in rev-vdW-DF2, 0.50 (55%) in r²SCAN+rVV10, 0.35 (39%) in optB88-vdW and 0.16 (18%) in RPBE. On average rev-vdW-DF2 put the 7 from the gas 0.56 eV (77%) too low, the 5 splittings on the surface 0.29 eV (31%) too low and the 3 recombinations 0.28 eV (22%) too high. In rev-vdW-DF2, 29 differences between them of over 0.2 eV (0.87 on average) were 58% off, and 86% had the right sign. So rev-vdW-DF2 missed our pass mark (0.2 eV and 25%, with differences under 50% off and 85% right in sign). RPBE met it. Trends between faces are barely tested. No measured case had a halogen, a precursor or a large ligand, or was on Mo or a silicide.", "In all 26 whole reactions that were checked against tabulated enthalpies (of metal halides, carbonyls and RuO₄), all four methods put the way from the gaseous precursor to the film too far uphill, by a mean 1.6 to 1.9 eV a molecule (47% to 57% of the mean size). Their spread doesn't show this error, and how it's shared among the steps is unknown.", "A random 162 steps were searched again on PET-MAD alone, about three times as hard and from another seed. In rev-vdW-DF2 its top was over 0.1 eV lower (about 14% of a typical barrier) in 24, and that much higher in 11. Only 10 of the lower ones were converged saddles that lead to the products, and those were at most 0.5 eV lower.", "As a test of the program alone, VASP made r²SCAN+rVV10 single points on the same structures for 1099 steps of smaller fragments without spin. Its barriers differed from our DFT code's by a mean 0.004 eV (0.6% of their mean size), and by at most 0.03."], "outcome": "The top is a saddle that was converged on DFT's forces, with a negative curvature along its mode. DFT relaxations from its two sides gave the structures before and after it. Those could stop at 0.05 eV/Å, so either may be a shelf and no true minimum.", "top_above_the_reactants_eV": {"rev-vdW-DF2": 0.7, "r²SCAN+rVV10": 0.69, "optB88-vdW": 0.75, "RPBE": 0.74, "range": "0.06 eV, 8% of their mean size (0.06 eV without RPBE)"}, "reaction_energy_eV": {"rev-vdW-DF2": 0.25, "r²SCAN+rVV10": 0.28, "optB88-vdW": 0.34, "RPBE": 0.46, "range": "0.21 eV, 63% of their mean size (0.09 eV without RPBE)", "signs": "agree"}, "rates": {"about": "By transition-state theory, at kT/h over the highest in free energy of the top and the two sides, with no tunnelling, diffusion or count of equivalent paths. Where two fragments meet, a constant is per site, and is to be multiplied by both coverages. The adsorbate's atoms vibrate harmonically on a rigid slab, with imaginary modes and those under 50 cm⁻¹ raised to that, which understates the entropy of what is loosely bound.", "°C": [200, 300, 400], "forward": {"rev-vdW-DF2_zero_point_change_to_the_top_eV": -0.03, "rev-vdW-DF2_prefactor_over_the_top_at_300_°C_per_s": "2.6e+13", "log10_rate_constant_per_s": {"rev-vdW-DF2": [6.3, 7.6, 8.5], "r²SCAN+rVV10": [6.3, 7.6, 8.5], "optB88-vdW": [5.7, 7.1, 8.1], "RPBE": [5.8, 7.2, 8.1], "range": [0.6, 0.5, 0.4], "range_without_RPBE": [0.6, 0.5, 0.4]}}, "backward": {"rev-vdW-DF2_zero_point_change_to_the_top_eV": -0.02, "rev-vdW-DF2_prefactor_over_the_top_at_300_°C_per_s": "5.3e+12", "log10_rate_constant_per_s": {"rev-vdW-DF2": [8.1, 9.0, 9.5], "r²SCAN+rVV10": [8.6, 9.3, 9.9], "optB88-vdW": [8.5, 9.3, 9.8], "RPBE": [9.9, 10.4, 10.8], "range": [1.8, 1.4, 1.3], "range_without_RPBE": [0.5, 0.3, 0.4]}}}, "in_rev-vdW-DF2": {"apart": {"Mo((CH3)3CNH)(NH3)*": "Mo to 4 Mo; N to 1 Mo", "Mo(NH3)*": "Mo to 5 Mo", "(CH3)3CNH*": "H to 1 Mo; N to 2 Mo"}, "along_the_path": {"before": {"eV_against_the_top_on_the_structures_mesh": -0.43, "parting_Mo1–N15_Å": 2.2, "bonded": "Mo to 5 Mo; N to 1 Mo"}, "top": {"eV_against_the_top_on_the_structures_mesh": 0.0, "parting_Mo1–N15_Å": 3.12, "bonded": "Mo to 5 Mo; N to 1 Mo"}, "after": {"eV_against_the_top_on_the_structures_mesh": -0.31, "parting_Mo1–N15_Å": 3.74, "bonded": "Mo to 5 Mo; N to 2 Mo"}}, "at_the_top": {"bonds_to_the_slab_Å": {"Mo1–Mo(s)": [2.34, 2.55, 2.64, 2.89, 3.37], "N15–Mo(s)": [2.07]}, "own_bonds_Å": {"C2–C6": 1.54, "C6–C7": 1.53, "C6–C11": 1.54, "C6–N15": 1.47, "Mo1–N17": 2.25}, "bader_charge_e": -0.2, "bader_charges_e": {"Mo1": 0.24, "C2": 0.01, "C6": 0.38, "C7": -0.04, "C11": 0.01, "N15": -1.09, "N17": -1.08}, "work_function_eV": {"clean": 4.15, "with_it": 2.71}, "d_band_centre_of_the_bonded_atoms_when_clean_eV": -0.33, "largest_move_of_a_slab_atom_Å": 0.16, "wavenumbers_cm-1": "80i 16i 51 52 75 85 105 131 143 188 190 223 259 309 322 359 365 368 456 458 503 532 547 570 755 874 893 932 940 987 1009 1131 1153 1166 1192 1284 1331 1337 1359 1411 1424 1433 1440 1447 1494 1571 1588 2790 2906 2915 2960 2980 2983 2983 2992 2998 3302 3314 3415 3430", "structure_Å": "Mo1 0.00 0.00 1.28; C2 -2.26 -1.40 3.97; H3 -2.90 -1.36 4.86; H4 -2.17 -0.38 3.55; H5 -1.26 -1.76 4.27; C6 -2.85 -2.34 2.89; C7 -4.23 -1.80 2.50; H8 -4.15 -0.79 2.08; H9 -4.71 -2.52 1.80; H10 -4.90 -1.74 3.37; C11 -3.01 -3.76 3.48; H12 -3.45 -4.43 2.72; H13 -3.65 -3.75 4.37; H14 -2.02 -4.17 3.76; N15 -1.94 -2.40 1.74; H16 -1.07 -2.85 2.04; N17 0.76 0.38 3.36; H18 0.06 0.60 4.08; H19 1.39 1.18 3.27; H20 1.31 -0.42 3.68; Mo(s) -0.24 -0.15 -2.07; Mo(s) 1.24 1.32 -0.20; Mo(s) -1.80 -1.70 -0.21; Mo(s) -1.73 1.31 -0.23; Mo(s) 1.23 -1.63 -0.24"}}, "run_times": ["a search for a fragment's poses with the learned potential PET-MAD (128 atoms): 1,036 s on 16 vCPUs (AMD EPYC).", "a search for a step's saddles with the learned potential PET-MAD (128 atoms): 844 s on 16 vCPUs (Intel Xeon).", "rev-vdW-DF2 search for a saddle and its ends in our DFT code, with the learned potential PET-MAD choosing the steps (128 atoms): 2,093 s on 16 vCPUs (Intel Xeon).", "rev-vdW-DF2 relaxation of a slab in our DFT code (108 atoms): 56 s on 16 vCPUs (AMD EPYC).", "rev-vdW-DF2 single point on a slab in our DFT code, with a search for lower electronic states, 3 runs (108 to 128 atoms): 44 to 828 s each on 16 vCPUs (AMD EPYC, Intel Xeon).", "r²SCAN+rVV10 single point on a slab in our DFT code, with a search for lower electronic states, 2 runs (108 to 128 atoms): 206 to 308 s each on 16 vCPUs (AMD EPYC, Intel Xeon).", "optB88-vdW single point on a slab in our DFT code, with a search for lower electronic states, 2 runs (108 to 128 atoms): 92 to 107 s each on 16 vCPUs (AMD EPYC, Intel Xeon).", "RPBE single point on a slab in our DFT code, with a search for lower electronic states, 2 runs (108 to 128 atoms): 61 to 87 s each on 16 vCPUs (AMD EPYC).", "searches for saddles and their ends with a learned potential, and not DFT (128 atoms): 33 s on one shared H100.", "rev-vdW-DF2 force constants of an adsorbate by finite differences in our DFT code, 4 runs (128 atoms): 702 to 892 s each on 16 vCPUs (AMD EPYC, Intel Xeon)."]}